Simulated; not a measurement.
{"formula": "Sr2PdAuSb2", "space_group": "P-6m2", "property": "plasma frequency and Fermi velocity", "method": {"name": "r²SCAN+rVV10", "program": "The DFT code and BoltzTraP2 26.3.1", "known_error": "In our tests on 28 metals, its plasma frequencies missed the measured ones by 13% in the median and were mostly too high, most of all in the magnets Fe and FeSn, at 1.7 and 2.6 times the measured."}, "notes": ["BoltzTraP2 interpolated the bands from 640 irreducible k-points. The sums over the Fermi surface are at 300 K, without spin–orbit coupling. The plasma frequency is Drude's, unscreened. All electrons are taken to have one mean free path λ, which isn't calculated. Correlations that make electrons heavier are left out."], "structure": {"cell": {"a": 4.593, "c": 8.999}, "sites": [["Sr", "2g", 0, 0, 0.2426], ["Pd", "1c", "1/3", "2/3", 0], ["Au", "1f", "2/3", "1/3", 0.5], ["Sb", "1d", "1/3", "2/3", 0.5], ["Sb", "1e", "2/3", "1/3", 0]], "relaxed_in": "r²SCAN+rVV10", "starting_structure": "a calculated one from the Open Quantum Materials Database"}, "values": {"plasma_frequency_eV": 3.55, "rms_fermi_velocity_1e5_m_per_s": 7.93, "resistivity_times_mean_free_path_1e-16_ohm_m2": 31.9, "lowest_plasma_frequency_eV": 0.22, "highest_plasma_frequency_eV": 4.34, "resistivity_times_mean_free_path_along_best_axis_1e-16_ohm_m2": 21.4, "resistivity_times_mean_free_path_along_worst_axis_1e-16_ohm_m2": null}, "ground_state": {"method": "r²SCAN+rVV10", "program": "dft", "energy_above_hull_meV_per_atom": 0, "magnetic_order": "none"}, "notes_on_the_results": {"notes": ["The plasma frequency is 4.34 eV in the ab plane and 0.22 along c, with a root mean square of 3.55. On their own k-mesh, these sums have 0.21 states per eV and atom at the Fermi level.", "The resistivity times λ is 21.4 × 10⁻¹⁶ Ω m² in the ab plane and 2400 along c, with a harmonic mean of 31.9. A product of over 999 isn't given as a value, since it is only rough, and the k-mesh's noise can make it far too low."]}, "run_times": {"this_property": ["r²SCAN+rVV10 single point with band energies, 2 runs (6 atoms, 405 k-points): 21 s (bands at 56 k-points) and 31 s (bands at 120 k-points) on 4 vCPUs (AMD EPYC).", "r²SCAN+rVV10 single point with band energies, 5 runs (6 atoms, 405 k-points): from 12 s (bands at 264 k-points) to 18 s (bands at 320 k-points) on 16 vCPUs (AMD EPYC), summing to 73 s.", "BoltzTraP2, band interpolation and Boltzmann transport, 4 runs (6 atoms, 4 bands): from 5 s (56 irreducible k-points) to 8 s (640 irreducible k-points) on 4 vCPUs (AMD EPYC), summing to 23 s.", "Together these used 24 vCPU-minutes."]}}